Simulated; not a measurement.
{"formula": "Cu5ZnAl2", "space_group": "I4/mmm", "property": "orbital make-up of the electronic states", "method": {"name": "r²SCAN, with Löwdin's projections of the states", "program": "our DFT code", "known_error": "In our tests on 61 crystals, our DFT code and VASP agreed within 0.05 eV on a centre and 1 point on a share nine times in ten, but another choice of orbitals often changes a share by 10 to 60% of itself, and typically moves a centre by 0.1 eV, or by 0.3 for an early metal's d and 0.7 for a metal's p."}, "notes": ["Our DFT code projects the states on free atoms' orbitals, made orthogonal by Löwdin's method, and our own script averages over energy, so counts and shares are approximate.", "A shell's centre is the mean energy of the middle 80% of its filled states, over all its element's atoms, and its marks are the means around their 10% and 90% points. Its count includes its share of the bonds, so a formally empty shell has one too.", "In our tests against measurement (in arXiv:1505.05245 and arXiv:2007.11150), r²SCAN put the d states of Zn and Cd 1.6 to 3.2 eV too high.", "Energies are from the Fermi level, and states are counted down to −12 eV, or −17 for Zn 3d and Al 3p. A shell may have gaps between its marks, so its centre is a mean and needn't be a level. Weight in a distant band can pull a mark far out, and the centre too.", "Densities of states are of both spins, and are converged to about 5%, except beside narrow peaks and in dips. Those at the Fermi level are averaged over about 0.1 eV, so beside a steep edge they take in its tail."], "caution": "Some of these results are doubtful; see the notes after them.", "values": {"filled_shells": {"Cu 3d": {"electrons_per_atom": 9.8, "centre_eV": -3.65, "lower_mark_eV": -4.9, "upper_mark_eV": -2.4}, "Zn 3d": {"electrons_per_atom": 10.0, "centre_eV": -7.81, "lower_mark_eV": -8.0, "upper_mark_eV": -7.1}, "Al 3p": {"electrons_per_atom": 2.8, "centre_eV": -4.45, "lower_mark_eV": -8.5, "upper_mark_eV": -0.9}}, "states_at_the_fermi_level_per_eV_per_atom": 0.24, "mean_states_per_eV_per_atom_in_ranges_from_the_fermi_level": {"−1.5 to 0 eV": 0.3, "−0.3 to 0 eV": 0.25, "0 to 0.3 eV": 0.23, "0 to 1.5 eV": 0.19}, "shares_at_the_fermi_level_percent": {"Al 3p": 30, "Cu 3d": 20, "the rest": 50}, "states_at_the_fermi_level_per_eV_per_atom_of_its_element": {"Cu 3d": 0.076, "Zn 3d": 0.008, "Al 3p": 0.29}}, "structure": {"cell": {"a": 4.185, "c": 11.304}, "sites": [["Cu", "2a", 0, 0, 0], ["Cu", "8g", 0, 0.5, 0.1236], ["Zn", "2b", 0, 0, 0.5], ["Al", "4e", 0, 0, 0.2465]], "relaxed_in": "r²SCAN", "starting_structure": "a calculated one from the Alexandria database"}, "ground_state": {"method": "r²SCAN", "program": "our DFT code", "energy_above_hull_meV_per_atom": 36, "magnetic_order": "none"}, "notes_on_the_results": {"notes": ["Within 1.5 eV of the Fermi level the density of states, per eV and atom and averaged over about 0.1 eV, is highest (0.38) at the lower end of that range. Within 1.5 eV of the Fermi level it is lowest (0.13) at +1.35 eV.", "The rest of the states lies in shells that aren't named, such as most elements' outer s, or in no orbital, as between the atoms. At the Fermi level it is so large that the named shells are a poor description. Most metals' empty p shells aren't projected on, so their neighbours' counts and shares take in part of that weight.", "The remaining notes are on the crystal's structure and ground state.", "Another structure of this formula, one from OQMD in space group I4_1/amd, lies 11 meV per atom below the crystal."]}, "run_times": {"this_property": ["Our DFT code, r²SCAN single point with density of states (8 atoms, 9×9×9 k-mesh, 17×17×17 k-mesh for the density of states): 12 s on 16 vCPUs (AMD EPYC)."]}}